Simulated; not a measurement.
{"formula": "Ca4Pt3Au", "space_group": "P4/mmm", "property": "surface energy and work function", "of": {"face": "(0 0 1)", "termination": "half a plane of PtAu, with 2 Ca at 1.80 Å beneath it as cut"}, "method": {"name": "r²SCAN on a slab", "program": "dft", "known_error": "In our r²SCAN tests, work functions were 0.2 eV too low on average and up to 0.7 (37 faces of 16 crystals), and five elements' mean surface energies within 21% of measurement; compounds' are untested."}, "notes": ["The surface stress is rough: in our test on one face of a metal, it went from 0.8 to 1.9 N/m with the mesh and the thickness.", "The cut leaves half of one plane on each side, and a face that ends in a whole plane can have very different values.", "The cut breaks 16.3 Ca–Au (3.07 Å), 16.3 Ca–Pt (3.07 Å), 12.2 Pt–Au (3.50 Å) and 4.1 Pt–Pt (3.50 Å) bonds per nm², for the two new faces together.", "The slab is bare and stoichiometric. A learned potential (PET-OMat) chose its cut and starting positions, from which r²SCAN relaxed it. A reconstruction may have been missed, and no other thickness was tried.", "The values leave out spin–orbit coupling."], "structure": {"cell": {"a": 4.955, "c": 7.005}, "sites": [["Ca", "4i", 0, 0.5, 0.2422], ["Pt", "1a", 0, 0, 0], ["Pt", "1b", 0, 0, 0.5], ["Pt", "1c", 0.5, 0.5, 0], ["Au", "1d", 0.5, 0.5, 0.5]], "relaxed_in": "r²SCAN", "starting_structure": "a calculated one from the Alexandria database", "slab": {"atoms": 32, "thickness_A": 14.0, "surface_cell": {"a": 4.96, "b": 9.91, "gamma": 90.0}}}, "values": {"surface_energy_J_per_m2": 1.1, "work_function_eV": 4.0, "tensile_surface_stress_averaged_over_directions_N_per_m": -0.2, "outer_atoms_move_out_from_slab_middle_A": {"Pt": -0.39, "Au": -0.09}}, "ground_state": {"method": "r²SCAN", "program": "dft", "energy_above_hull_meV_per_atom": 33, "magnetic_order": "none"}, "run_times": {"this_property": ["The learned potential PET-OMat, first guess at the structure, which DFT may not use (8 atoms): 14 s on 4 vCPUs (Intel Xeon).", "The learned potential PET-OMat, screening and relaxations of candidate slabs, 4 runs (at most 112 atoms): from 29 s (1 face) to 4.2 min (13 faces) on 16 vCPUs (AMD EPYC), summing to 6.4 min.", "r²SCAN relaxation in a fixed cell, 5 runs (cell with vacuum): from 35 s (24 atoms, 40 k-points, 4 steps) to 5.5 min (48 atoms, 20 k-points, 5 steps) on 16 vCPUs, summing to 11 min.", "r²SCAN single point, 7 runs: from 26 s (16 atoms, 714 k-points) to 2.3 min (48 atoms, 42 k-points, cell with vacuum) on 16 vCPUs, summing to 7.3 min.", "r²SCAN single point, 2 runs (8 atoms): 67 s (1,232 k-points) and 91 s (1,309 k-points) on 4 vCPUs (Intel Xeon).", "Together these used 6.8 vCPU-hours.", "These runs were for 5 cuts of its faces together."]}}